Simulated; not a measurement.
{"material": "amorphous SiO₂/largely crystalline HfO₂ with an oxide layer of 75% In and 25% La", "family": "dipole layers between amorphous silica and largely crystalline hafnia", "design": {"dopant": "La", "codopant": "In", "share": 75}, "added_cations_1e14_per_cm2": {"In": 5.44, "La": 1.81}, "method": "Learned potentials made this structure. NEP89 quenched the two films, and PET-MAD relaxed them, and then, with every mass set to 25 u, melted the middle of the stack at 5000 K, held it at 3200 K for 4.5 ps, cooled it to 1400 K in 9 ps and then to 100 K, and relaxed it. r²SCAN at 500 eV (PAW, Γ point, dipole correction) then relaxed it for up to 12 steps, towards 0.12 eV/Å. Atoms tagged 0 stayed where the potentials put them, and those tagged 2 moved as one body. The undoped stacks' and crystalline oxides' values were calculated beforehand in the DFT code, with the same PAW files. A threshold shift is the vacuum step of a blank, which is the same stack with a layer of HfO₂, less this stack's.", "check_against_measurements": "This method missed its check: for six elements, differences between mean shifts were 0.32 V off, where 0.25 was allowed and predicting no change gives 0.44. That supports a large change's direction, and not its size. The other quantities are unchecked. No measured shift was compared for In.", "limits": "There is no silicon channel, gate metal or fixed charge, and the layer was put at the interface by hand. The potentials have no explicit long-range electrostatics. PET-MAD's energies favour large dipoles more than r²SCAN's do, so it probably exaggerates differences between layers. The slab's free faces can set its gap. The melt's height is fixed by an assumed volume for each oxide, which the added thickness mostly repeats.", "note": "This is one small glass. Its step scatters from glass to glass by 0.6 to 1.2 V, depending on the layer, so only the mean of many is a prediction. A state's shares are as the DFT code divides it among the atoms, and another division would give other shares.", "zero_of_the_shifts": "The blank only adds HfO₂ to HfO₂, which should shift nothing, yet its vacuum step lies 0.26 ± 0.05 V from that of the stack with no layer, for an unknown cause. So the zero of these shifts is unsure by about that much, and those from the blank were mostly more negative than the measured ones. This layer's mean shift is negative from the blank and positive from the stack with no layer, so the calculation doesn't show which way it moves a threshold.", "threshold_shift_of_all_cells_V": {"mean": -0.252, "standard_error": 0.069, "cells": 127, "mean_from_the_stack_with_no_layer": 0.016}, "r2SCAN": {"vacuum_step_hafnia_less_silica_eV": -1.606, "slab_gap_eV": 3.135, "highest_filled_state_shares": {"O": 0.96, "Si": 0.01, "Hf": 0.03, "In": 0.0, "La": 0.0}, "lowest_empty_state_shares": {"O": 0.55, "Si": 0.01, "Hf": 0.08, "In": 0.34, "La": 0.01}, "threshold_shift_V": -0.223, "largest_force_left_eV_per_angstrom": 0.1, "dopants": {"In": {"effective_coordination_number": 4.8, "oxygen_bond_angstrom": 2.144, "share_of_its_oxygens_on_Si": 0.18, "share_of_its_oxygens_on_Hf": 0.73}, "La": {"effective_coordination_number": 5.71, "oxygen_bond_angstrom": 2.462, "share_of_its_oxygens_on_Si": 0.36, "share_of_its_oxygens_on_Hf": 0.64}}, "Si_O_Si_bridges": 44, "oxygens_on_one_Si": 8, "O_O_bonds": 0}, "structure_from_the_learned_potentials": {"cell_angstrom": [10.5, 10.5, 29.0], "elements": "O O Si O O Si O O O O Si Si O Si O O Si Si Si O Si O O O Si Si O O O O Si Si O O O O Si O O O O O Si O Si Si O Si O O O O Si O O O O O O O O Si O Si Si Si O O Si O O O O O Hf O O O O O O Hf Hf Hf Hf O Hf Hf O O O O O O O Hf O Hf O O O O O O Hf O Hf Hf O O Hf O Hf O O O O O Hf Hf Hf O O Hf O O O Hf O O O Hf Hf O O Hf O O O O Hf Hf O O In In O La O O In O O O In O O La In O In O O O", "tags": "10011100110111100111001010010100011010000001010000110001011001111111010121122121211112211111222221211221122211222122111111112222111221221211222211111111111111111111", "positions_angstrom": [[9.993, 5.778, 10.963], [4.109, 6.675, 7.44], [1.584, 4.051, 7.964], [1.037, 0.965, 11.969], [7.37, 5.635, 11.058], [0.848, 4.872, 10.98], [2.352, 7.379, 5.687], [8.678, 5.124, 7.581], [3.938, 1.985, 10.274], [8.36, 3.759, 9.556], [1.629, 8.667, 6.408], [8.683, 6.193, 11.871], [0.544, 9.927, 16.125], [1.538, 9.244, 9.47], [6.721, 9.882, 12.496], [1.655, 8.47, 8.034], [7.398, 9.168, 8.497], [3.928, 7.889, 14.07], [7.902, 9.314, 11.595], [4.119, 4.436, 11.599], [3.836, 0.393, 6.265], [2.869, 3.189, 7.496], [4.015, 8.887, 12.768], [0.127, 3.354, 7.799], [3.535, 5.901, 11.912], [7.943, 5.652, 6.217], [7.91, 9.407, 5.397], [0.123, 9.511, 10.205], [6.96, 10.434, 7.576], [2.4, 8.441, 10.566], [5.672, 6.67, 7.86], [6.789, 10.482, 5.956], [5.194, 10.15, 5.715], [2.13, 0.25, 9.398], [2.767, 8.561, 15.032], [5.534, 3.272, 6.622], [0.171, 10.111, 11.744], [0.074, 8.82, 5.92], [6.182, 8.06, 8.556], [6.534, 6.389, 6.529], [7.602, 4.289, 5.344], [2.514, 9.981, 6.014], [3.943, 3.288, 6.266], [4.48, 9.867, 10.272], [9.007, 8.393, 6.122], [3.896, 8.606, 11.158], [3.984, 0.674, 7.871], [2.973, 6.073, 6.434], [8.116, 2.613, 7.247], [3.692, 1.853, 5.512], [0.528, 3.545, 11.851], [1.523, 4.42, 9.559], [9.042, 3.619, 8.095], [3.614, 4.779, 5.612], [7.008, 1.477, 5.311], [4.383, 7.03, 11.055], [8.846, 6.849, 5.57], [1.956, 5.838, 11.648], [8.756, 5.608, 13.36], [8.65, 8.45, 7.721], [5.913, 5.393, 8.828], [3.702, 0.597, 9.465], [5.151, 2.285, 12.668], [1.053, 2.362, 12.851], [4.761, 2.99, 11.256], [6.949, 4.6, 9.902], [0.641, 8.945, 12.727], [6.132, 3.325, 10.48], [7.038, 2.917, 6.081], [7.69, 9.572, 10.002], [1.665, 5.462, 7.186], [9.088, 10.435, 11.998], [0.415, 6.058, 23.682], [1.71, 5.892, 19.279], [10.419, 4.293, 19.265], [8.056, 7.799, 21.674], [5.335, 0.804, 21.869], [6.485, 2.3, 20.122], [8.1, 2.547, 23.628], [8.523, 8.623, 17.572], [0.41, 2.558, 23.687], [2.726, 10.163, 16.602], [2.145, 7.956, 19.654], [8.743, 6.748, 18.225], [5.32, 6.044, 16.453], [0.408, 9.56, 23.689], [6.808, 4.298, 23.255], [5.758, 7.921, 19.61], [8.361, 3.654, 18.785], [9.374, 0.964, 17.752], [7.504, 5.97, 16.612], [9.534, 5.894, 20.048], [8.056, 4.296, 21.67], [8.1, 9.544, 23.634], [5.335, 4.303, 21.865], [1.558, 7.809, 23.26], [0.085, 0.806, 21.871], [5.167, 0.71, 19.261], [2.806, 7.815, 21.673], [4.477, 10.495, 17.542], [5.879, 1.507, 15.136], [8.056, 0.795, 21.675], [5.335, 7.807, 21.867], [3.397, 5.618, 17.025], [1.718, 1.41, 19.847], [0.083, 7.808, 21.873], [4.22, 2.554, 22.154], [6.806, 7.799, 23.258], [0.228, 6.668, 15.444], [5.2, 7.602, 15.066], [1.556, 0.808, 23.263], [8.105, 6.043, 23.628], [9.471, 2.553, 22.157], [1.653, 0.681, 18.026], [5.659, 2.552, 23.682], [2.851, 9.56, 23.633], [10.042, 2.338, 20.079], [9.253, 10.016, 19.926], [6.834, 4.269, 19.776], [4.192, 2.524, 14.486], [10.362, 9.69, 18.277], [5.182, 4.138, 15.443], [6.73, 1.273, 17.871], [8.214, 1.199, 19.418], [2.806, 4.306, 21.669], [2.856, 6.058, 23.623], [2.853, 2.562, 23.631], [9.473, 6.052, 22.156], [1.271, 9.718, 19.932], [3.756, 2.13, 19.899], [7.112, 6.375, 19.456], [9.469, 9.555, 22.16], [6.804, 0.798, 23.26], [4.127, 9.347, 20.042], [5.662, 6.052, 23.679], [4.223, 6.055, 22.151], [8.438, 3.184, 15.619], [0.085, 4.303, 21.871], [5.514, 4.298, 18.202], [1.688, 3.303, 19.002], [1.56, 4.306, 23.258], [4.218, 9.556, 22.158], [5.658, 9.552, 23.686], [2.806, 0.812, 21.676], [9.067, 5.195, 15.337], [3.403, 4.597, 18.988], [2.541, 8.352, 17.754], [7.446, 1.394, 13.311], [10.438, 2.172, 14.019], [4.336, 6.309, 20.042], [6.602, 2.972, 16.603], [5.531, 7.664, 17.7], [2.512, 2.793, 13.38], [3.126, 1.17, 15.427], [1.482, 6.472, 17.116], [8.459, 7.819, 11.877], [0.173, 7.708, 18.5], [6.668, 9.715, 16.426], [9.759, 1.347, 15.752], [6.62, 9.813, 19.532], [0.616, 8.484, 14.621], [8.254, 0.113, 15.032], [10.106, 5.203, 17.47], [3.612, 6.385, 13.481]]}, "structure_after_r2SCAN": {"cell_angstrom": [10.5, 10.5, 29.0], "elements": "O O Si O O Si O O O O Si Si O Si O O Si Si Si O Si O O O Si Si O O O O Si Si O O O O Si O O O O O Si O Si Si O Si O O O O Si O O O O O O O O Si O Si Si Si O O Si O O O O O Hf O O O O O O Hf Hf Hf Hf O Hf Hf O O O O O O O Hf O Hf O O O O O O Hf O Hf Hf O O Hf O Hf O O O O O Hf Hf Hf O O Hf O O O Hf O O O Hf Hf O O Hf O O O O Hf Hf O O In In O La O O In O O O In O O La In O In O O O", "tags": "10011100110111100111001010010100011010000001010000110001011001111111010121122121211112211111222221211221122211222122111111112222111221221211222211111111111111111111", "positions_angstrom": [[9.964, 5.842, 10.876], [4.109, 6.675, 7.44], [1.584, 4.051, 7.964], [0.945, 1.058, 11.842], [7.338, 5.68, 10.996], [0.805, 4.918, 10.936], [2.352, 7.379, 5.687], [8.678, 5.124, 7.581], [3.909, 2.002, 10.2], [8.365, 3.767, 9.555], [1.629, 8.667, 6.408], [8.657, 6.204, 11.803], [0.427, 9.798, 15.949], [1.496, 9.272, 9.441], [6.664, 9.852, 12.453], [1.655, 8.47, 8.034], [7.398, 9.168, 8.497], [3.876, 7.838, 13.954], [7.874, 9.308, 11.587], [4.074, 4.436, 11.454], [3.836, 0.393, 6.265], [2.869, 3.189, 7.496], [3.996, 8.862, 12.69], [0.127, 3.354, 7.799], [3.506, 5.891, 11.802], [7.943, 5.652, 6.217], [7.91, 9.407, 5.397], [0.064, 9.568, 10.123], [6.96, 10.434, 7.576], [2.34, 8.471, 10.547], [5.672, 6.67, 7.86], [6.789, 10.482, 5.956], [5.194, 10.15, 5.715], [2.097, 0.272, 9.366], [2.658, 8.442, 14.873], [5.534, 3.272, 6.622], [0.115, 10.184, 11.654], [0.074, 8.82, 5.92], [6.182, 8.06, 8.556], [6.534, 6.389, 6.529], [7.602, 4.289, 5.344], [2.514, 9.981, 6.014], [3.943, 3.288, 6.266], [4.448, 9.87, 10.231], [9.007, 8.393, 6.122], [3.855, 8.6, 11.084], [3.984, 0.674, 7.871], [2.973, 6.073, 6.434], [8.116, 2.613, 7.247], [3.692, 1.853, 5.512], [0.429, 3.618, 11.816], [1.521, 4.43, 9.552], [9.042, 3.619, 8.095], [3.614, 4.779, 5.612], [7.008, 1.477, 5.311], [4.326, 7.027, 10.935], [8.846, 6.849, 5.57], [1.913, 5.871, 11.618], [8.701, 5.54, 13.254], [8.65, 8.45, 7.721], [5.913, 5.393, 8.828], [3.669, 0.597, 9.442], [5.1, 2.273, 12.572], [0.994, 2.416, 12.767], [4.735, 2.997, 11.167], [6.945, 4.6, 9.876], [0.661, 9.048, 12.621], [6.145, 3.315, 10.454], [7.038, 2.917, 6.081], [7.686, 9.564, 9.997], [1.665, 5.462, 7.186], [9.035, 10.462, 11.959], [0.287, 5.965, 23.451], [1.582, 5.751, 19.046], [10.308, 4.182, 19.035], [7.927, 7.707, 21.442], [5.207, 0.711, 21.638], [6.369, 2.2, 19.912], [7.971, 2.455, 23.397], [8.39, 8.498, 17.38], [0.282, 2.466, 23.456], [2.614, 10.057, 16.404], [2.042, 7.817, 19.433], [8.611, 6.626, 18.01], [5.232, 5.954, 16.256], [0.28, 9.468, 23.458], [6.679, 4.206, 23.024], [5.662, 7.833, 19.407], [8.236, 3.568, 18.529], [9.256, 0.827, 17.578], [7.4, 5.815, 16.42], [9.413, 5.782, 19.82], [7.927, 4.204, 21.439], [7.971, 9.452, 23.403], [5.206, 4.211, 21.634], [1.429, 7.717, 23.029], [-0.044, 0.713, 21.64], [5.03, 0.613, 19.039], [2.677, 7.722, 21.442], [4.36, 10.384, 17.318], [5.778, 1.391, 15.001], [7.927, 0.703, 21.444], [5.206, 7.714, 21.636], [3.311, 5.515, 16.806], [1.566, 1.298, 19.624], [-0.046, 7.716, 21.642], [4.091, 2.462, 21.923], [6.678, 7.707, 23.027], [0.141, 6.554, 15.229], [5.158, 7.606, 14.939], [1.427, 0.716, 23.032], [7.976, 5.951, 23.397], [9.342, 2.46, 21.926], [1.533, 0.571, 17.816], [5.53, 2.459, 23.451], [2.722, 9.468, 23.402], [9.915, 2.24, 19.858], [9.141, 9.867, 19.736], [6.738, 4.157, 19.566], [4.108, 2.44, 14.36], [10.24, 9.536, 18.076], [5.105, 4.04, 15.283], [6.6, 1.162, 17.674], [8.066, 1.02, 19.216], [2.678, 4.214, 21.438], [2.728, 5.966, 23.392], [2.725, 2.469, 23.4], [9.344, 5.96, 21.925], [1.162, 9.588, 19.713], [3.628, 2.042, 19.673], [6.989, 6.272, 19.273], [9.34, 9.463, 21.929], [6.676, 0.706, 23.029], [4.027, 9.262, 19.823], [5.534, 5.96, 23.448], [4.094, 5.963, 21.92], [8.313, 3.03, 15.4], [-0.044, 4.211, 21.64], [5.392, 4.227, 18.023], [1.562, 3.177, 18.754], [1.432, 4.214, 23.027], [4.09, 9.463, 21.927], [5.529, 9.459, 23.455], [2.677, 0.72, 21.445], [9.019, 5.016, 15.188], [3.292, 4.485, 18.76], [2.445, 8.236, 17.551], [7.365, 1.408, 13.231], [10.437, 2.215, 13.979], [4.156, 6.273, 19.806], [6.528, 2.881, 16.459], [5.45, 7.55, 17.512], [2.469, 2.839, 13.248], [3.001, 1.06, 15.219], [1.401, 6.37, 16.882], [8.463, 7.832, 11.901], [0.06, 7.566, 18.257], [6.554, 9.615, 16.175], [9.714, 1.216, 15.598], [6.512, 9.744, 19.335], [0.49, 8.368, 14.432], [8.206, 0.019, 14.867], [10.001, 5.072, 17.235], [3.647, 6.324, 13.377]]}, "run_times": ["melt and quench of 2 cells with the learned potential PET-MAD, 64 runs (164 atoms): 2,007 to 5,425 s each on 4 vCPUs (AMD EPYC, Intel Xeon).", "r²SCAN relaxation, 127 runs (164 atoms): 134 to 1,088 s each on 16 vCPUs (AMD EPYC, Intel Xeon).", "HSE06 single point, 4 runs (164 atoms): 428 to 749 s each on 16 vCPUs (AMD EPYC)."]}